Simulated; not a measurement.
{"formula": "Li2SbBr6", "space_group": "Pnnm", "property": "orbital make-up of the electronic states", "method": {"name": "r²SCAN+rVV10, with Löwdin's projections of the states", "program": "our DFT code", "known_error": "In our tests on 61 crystals, our DFT code and VASP agreed within 0.05 eV on a centre and 1 point on a share nine times in ten, but another choice of orbitals often changes a share by 10 to 60% of itself, and typically moves a centre by 0.1 eV, or by 0.3 for an early metal's d and 0.7 for a metal's p."}, "notes": ["Our DFT code projects the states on free atoms' orbitals, made orthogonal by Löwdin's method, and our own script averages over energy, so counts and shares are approximate.", "A shell's centre is the mean energy of the middle 80% of its filled states, over all its element's atoms, and its marks are the means around their 10% and 90% points. Its count includes its share of the bonds, so a formally empty shell has one too.", "Energies are from the Fermi level, and states are counted down to −17 eV. A shell may have gaps between its marks, so its centre is a mean and needn't be a level. Weight in a distant band can pull a mark far out, and the centre too.", "Densities of states are of both spins, and are converged to about 5%, except beside narrow peaks and in dips. Those at the Fermi level are averaged over about 0.1 eV, so beside a steep edge they take in its tail.", "The rest of the states lies in shells that aren't named, such as most elements' outer s, or in no orbital, as between the atoms. Most metals' empty p shells aren't projected on, so their neighbours' counts and shares take in part of that weight.", "These states are calculated without spin–orbit coupling, which would split Br 4p and Sb 5p.", "The remaining notes are on the crystal's structure and ground state.", "Without a U, r²SCAN+rVV10 can turn an insulating oxide or halide with moments into a metal.", "r²SCAN+rVV10 can give a metal moments that are too large, or that the real one lacks, and can choose the wrong order."], "caution": "The crystal's structure or ground state is in some doubt; see the notes after the results.", "values": {"filled_shells": {"Sb 5s": {"electrons_per_atom": 1.7, "centre_eV": -8.95, "lower_mark_eV": -14.0, "upper_mark_eV": -1.8}, "Sb 5p": {"electrons_per_atom": 2.2, "centre_eV": null, "lower_mark_eV": null, "upper_mark_eV": -3.7}, "Br 4p": {"electrons_per_atom": 5.4, "centre_eV": -2.35, "lower_mark_eV": -4.3, "upper_mark_eV": -1.2}}, "states_at_the_fermi_level_per_eV_per_atom": 0.19, "mean_states_per_eV_per_atom_in_ranges_from_the_fermi_level": {"−1.5 to 0 eV": 0.54, "−0.3 to 0 eV": 0.34, "0 to 0.3 eV": 0.34, "0 to 1.5 eV": 0.074}, "shares_at_the_fermi_level_percent": {"Br 4p": 75, "Sb 5s": 23, "the rest": 2}, "states_at_the_fermi_level_per_eV_per_atom_of_its_element": {"Sb 5s": 0.4, "Sb 5p": 0.002, "Br 4p": 0.22}}, "structure": {"cell": {"a": 6.267, "b": 6.746, "c": 11.482}, "sites": [["Li", "4e", 0, 0, 0.1695], ["Sb", "2c", 0, 0.5, 0], ["Br", "4g", 0.244, 0.1727, 0], ["Br", "8h", 0.242, 0.6765, 0.1651]], "relaxed_in": "r²SCAN+rVV10", "starting_structure": "a calculated one from the Alexandria database"}, "ground_state": {"method": "r²SCAN+rVV10", "program": "our DFT code", "energy_above_hull_meV_per_atom": 17, "magnetic_order": "antiferromagnetic", "kind_of_order_is_decided_in_this_method": false}, "notes_on_the_results": {"notes": ["Part of Sb 5p lies far down, among the s bands, which pull its lower mark down to −14.8 eV, and can pull its centre too, which comes out at −5.66 eV, so neither is given as a value.", "Within 1.5 eV of the Fermi level the density of states, per eV and atom and averaged over about 0.1 eV, is highest (1.68) at the lower end of that range. Within 1.5 eV of the Fermi level it is lowest (0.000) at the upper end of that range.", "The remaining notes are on the crystal's structure and ground state.", "The magnetic order is undecided, since the lowest states are too close to rank with confidence.", "By the formula's charges, its Sb has a partly filled s shell, so in the real crystal those ions may split into two valences, and have no moments. In our tests the lowest forms of BaBiO₃, SrBiO₃ and BiO₂ had two Bi sites and no moments."]}, "run_times": {"this_property": ["Our DFT code, r²SCAN+rVV10 single point with density of states (36 atoms, 108 k-points, 330-point k-mesh for the density of states, spin-polarised): 3.6 min on 16 vCPUs (AMD EPYC)."]}}